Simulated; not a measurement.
{"formula": "Cs2UNp2S6", "space_group": "C2/m", "property": "relaxed structure and formation energy", "method": {"name": "r²SCAN+rVV10", "program": "dft", "known_error": "On compounds of Pa to Cm in our tests, with or without rVV10, it missed over 50 measured formation enthalpies by 0.07 to 0.08 eV per atom and 147 volumes by 2.2% on average."}, "notes": ["A learned potential took the relaxation's first steps, and DFT finished it. No distortion of lower symmetry was looked for, except any that an order of spins or orbitals brings, so the crystal may be unstable against one.", "The values with spin–orbit coupling rest on a further run, with no atom moved and the spins started along c. All the others leave it out. With Pa to Cm we haven't tested the coupling's effect on the formation energy against measurement, and it can differ much between functionals and between programs.", "The hull is built from a list of measured and predicted phases of these elements, in the same method. Most of those were relaxed by a learned potential and then loosely by DFT, which in a few left the potential's cell as it was.", "In our tests the cohesive energies of Th to Cm missed by up to 1 eV per atom.", "A label such as S1 counts that element's sites, in the structure's order.", "The formation energy is relative to bcc Cs, α-U, α-Np and orthorhombic S₈.", "Our list of phases has no other structure of this formula, so none was compared.", "A partly filled 5f shell has several states in r²SCAN, and a calculation can end in one that is up to 0.1 eV per atom above the lowest, with another gap and another ranking of the magnetic orders.", "The moments on uranium and neptunium are the spins alone, without the orbital moment, which opposes the spin and is usually as large or larger. The real moments on uranium and neptunium, and their order, may be quite different, or they may vanish.", "Uranium and neptunium have no stable isotopes, so this crystal is radioactive.", "r²SCAN+rVV10 can choose the wrong magnetic order, or give one to a crystal that really has none."], "caution": "Some of these results are doubtful; see the notes after them.", "values": {"formation_energy_eV_per_atom": -1.908, "energy_above_hull_meV_per_atom": 2, "cohesive_energy_eV_per_atom": 5.17, "band_gap_eV": 0.27, "gap_is_direct": false, "least_direct_gap_eV": 0.43, "density_g_per_cm3": 5.45, "volume_Å3_per_atom": 32.39, "magnetic_order": "ferromagnetic", "kind_of_order_is_decided_in_this_method": false, "net_moment_μB_per_formula_unit": 10.0, "formation_energy_with_spin_orbit_eV_per_atom": -1.875, "band_gap_with_spin_orbit_eV": 0.23, "dimensions_of_bonding": 3, "is_polar": false, "nearest_neighbours_Å": {"U–S": 2.72, "Np–S": 2.8, "Cs–S": 3.51}, "neighbours": {"Cs": "6 S (4 at 3.51 and 2 at 3.54 Å)", "U": "6 S (2 at 2.72 and 4 at 2.75 Å) [US₆ octahedron, angles 85 to 95°]", "Np": "6 S (2 at 2.80 and 4 at 2.81 Å) [NpS₆ octahedron, angles 83 to 96°]", "S1": "1 U at 2.72 Å, 2 Np at 2.81 Å and 2 Cs at 3.51 Å", "S2": "1 U at 2.75 Å, 2 Np at 2.80 and 2.81 Å and 2 Cs at 3.51 and 3.54 Å"}, "lowest_mixture_of_other_formulas": [{"formula": "CsNpS2", "space_group": "P6_3/mmc", "share_of_atoms": 0.485, "formation_energy_eV_per_atom": -1.926, "structure_is_from": "Alexandria"}, {"formula": "Cs2U2S5", "space_group": "Cmce", "share_of_atoms": 0.273, "formation_energy_eV_per_atom": -1.762, "structure_is_from": "Alexandria"}, {"formula": "UNp2S5", "space_group": "Pnma", "share_of_atoms": 0.242, "formation_energy_eV_per_atom": -2.042, "structure_is_by_analogy": true}], "energy_above_that_mixture_meV_per_atom": 2}, "structure": {"cell": {"a": 7.111, "b": 12.307, "c": 8.484, "beta": 106.33}, "sites": [["Cs", "4g", 0, 0.1683, 0], ["U", "2c", 0, 0, 0.5], ["Np", "4h", 0, 0.3337, 0.5], ["S", "4i", 0.2635, 0, 0.3209], ["S", "8j", 0.223, 0.1642, 0.6795]], "relaxed_in": "r²SCAN+rVV10", "before_relaxation": {"source": "a calculated one from the Alexandria database", "space_group": "C2/m", "cell": {"a": 7.032, "b": 12.168, "c": 8.575, "beta": 105.95}, "sites": [["Cs", "4g", 0, 0.1675, 0], ["U", "2c", 0, 0, 0.5], ["Np", "4h", 0, 0.334, 0.5], ["S", "4i", 0.2692, 0, 0.3246], ["S", "8j", 0.2227, 0.1652, 0.675]]}}, "notes_on_the_results": {"notes": ["Through its 6 S, U shares edges with 6 Np. Through its 6 S, Np shares edges with 3 U and 3 Np. That count leaves out Cs.", "The relaxed crystal is itself among the listed phases, one from Alexandria.", "The magnetic order is undecided, since an order that lay near or below parallel spins in rougher runs has no final run on this structure.", "A distortion to a lower symmetry strains the crystal by up to 0.2% and shifts atoms by up to 0.01 Å, which is averaged out in the structure that is given. Before that averaging, U has 6 S (2 at 2.72, 2 at 2.73 and 2 at 2.77 Å).", "The band gap is indirect, from Γ to the zone-boundary point k = (0.5, 0.5, −0.5). Both edges of the gap belong to the majority spin. The least direct gap within one spin lies at the zone-boundary point k = (0, 1, 0). r²SCAN puts the filled 5f levels of uranium and neptunium too high and the empty ones too low, so the real gap may be much wider than r²SCAN's. Here k is in the reciprocal axes of the conventional cell.", "Spin–orbit coupling changes the gap by at most a third, and on average narrows the direct gaps by under a third of the least one, so the bands are taken not to be inverted by it."]}, "run_times": {"relaxation_and_ground_state": ["The learned potential PET-OMat, first guess at the structure, which DFT may not use (11 atoms): 10 s on 4 vCPUs (AMD EPYC).", "r²SCAN+rVV10 single point (11 atoms, 30 k-points, spin-polarised): 95 s on 4 vCPUs (AMD EPYC).", "r²SCAN+rVV10 single point, 24 runs (spin-polarised): from 29 s (11 atoms, 96 k-points, light settings) to 68 min (22 atoms, 64 k-points) on 16 vCPUs, summing to 4.5 h.", "r²SCAN+rVV10 relaxation, 3 runs (spin-polarised): from 2.2 min (11 atoms, 108 k-points, 4 steps) to 7.8 min (22 atoms, 30 k-points, 6 steps) on 16 vCPUs, summing to 15 min.", "r²SCAN+rVV10 relaxation, 3 runs (22 atoms, 32 k-points, spin-polarised): from 19 min (6 steps) to 28 min (5 steps) on 32 vCPUs (Intel Xeon), summing to 68 min.", "r²SCAN+rVV10 relaxation, with its SCF unconverged, 3 runs (22 atoms, 32 k-points, spin-polarised): 3.0 to 13 min each on 16 vCPUs, summing to 20 min.", "r²SCAN+rVV10 single point with band energies, 3 runs (11 atoms, spin-polarised): from 5.7 min (48 k-points, bands at 15 k-points) to 15 min (140 k-points, bands at 199 k-points) on 16 vCPUs (Intel Xeon), summing to 35 min.", "r²SCAN+rVV10+SOC single point with band energies, 2 runs (11 atoms, 48 k-points): 20 min (with a search for the band edges over many further k-points) and 20 min (bands at 15 k-points) on 16 vCPUs.", "Together these used 138 vCPU-hours."]}}